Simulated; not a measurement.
{"formula": "Bi2O3", "space_group": "P2_1/c", "property": "point defect", "of": {"defect": "O vacancy", "site": ["O", "4e", 0.2163, 0.5614, 0.5748]}, "method": {"name": "DD-RSH-CAM supercell at one k-point, with the atoms held where r²SCAN left them after a search in PBEsol, and corrected for its size", "program": "VASP 6.6.1, with our DFT code for the band gap and the permittivities, and pydefect 0.10.1 for the correction", "known_error": "Seven anion vacancies' levels were 0.2 eV from measured ones on average."}, "notes": ["Only the nearest neighbours are listed, so longer bonds may be left out.", "In our tests on nine oxides of Zn, Cd or main-group metals, DD-RSH-CAM's gap was always wider than the measured one, by 0.7 eV on average. So this gap may be too wide, and levels may lie nearer one edge or both than is given.", "The remaining notes are on the crystal's structure and ground state.", "With spin–orbit coupling a gap in r²SCAN is usually too narrow, so it needn't be nearer the real one than the gap without."], "caution": "Some of these results are doubtful; see the notes after them.", "structure": {"cell": {"a": 9.309, "b": 7.342, "c": 10.114, "beta": 102.54}, "sites": [["Bi", "4e", 0.073, 0.1275, 0.1643], ["Bi", "4e", 0.2103, 0.5943, 0.0732], ["Bi", "4e", 0.2909, 0.1152, 0.9335], ["Bi", "4e", 0.4149, 0.5958, 0.8189], ["O", "4e", 0.0712, 0.1324, 0.825], ["O", "4e", 0.2163, 0.5614, 0.5748], ["O", "4e", 0.2217, 0.0466, 0.3434], ["O", "4e", 0.2683, 0.1966, 0.6136], ["O", "4e", 0.3068, 0.6419, 0.2838], ["O", "4e", 0.4187, 0.6481, 0.0304]], "relaxed_in": "r²SCAN", "starting_structure": "a calculated one from the Materials Project"}, "values": {"host_band_gap_eV": 3.9, "stable_charges": [2, 0, -2], "transition_levels": [{"charges": "+2/0", "above_valence_band_eV": 2.53, "below_conduction_band_eV": 1.37}, {"charges": "0/-2", "above_valence_band_eV": 3.03, "below_conduction_band_eV": 0.87}]}, "ground_state": {"method": "r²SCAN", "program": "our DFT code", "energy_above_hull_meV_per_atom": 10, "magnetic_order": "none"}, "notes_on_the_results": {"notes": ["Charges from +2 to −2 were calculated, in a supercell of 80 atoms whose images lie 11.9 Å apart. There, at one mean-value k-point, away from Γ, VASP relaxed 16 defect structures with PBEsol, and then, with r²SCAN, the best at each charge that the defect held. A relaxation stops, often at its first step in the second functional, once it is predicted to gain under 4 meV more in the first or 8 meV in the second, and that gain is counted. One that runs out of steps may have up to 50 meV left. The size correction (after Kumagai and Oba) uses a static permittivity of 22 to 86 by axis. Of three sites it is on the one that is lowest at a charge of +2, by 0.18 and 0.23 eV in PBEsol. Its other charges were started only there, and on another site its levels may differ. Of the six sites that O has, only three were calculated.", "VASP then ran DD-RSH-CAM on five of the defect's structures and on the perfect cell, with the atoms held. Those are the states that were stable in r²SCAN or might become so, and the hybrid hasn't tested any other charge. The valence-band top is the perfect cell's highest level, moved by r²SCAN's step from its k-point to the true top, and the gap of 3.9 eV is DD-RSH-CAM's by our DFT code. These values leave out spin–orbit coupling, which narrows the ground state's gap by 0.24 eV. DD-RSH-CAM's share of exact exchange falls from 100% at short range to 18% at long range, which is the inverse of the crystal's electronic permittivity, and is half way between at 0.4 Å.", "As the Fermi level rises through the gap, the defect's charge goes from +2 to 0, then −2. (+2/0) lies 2.53 eV above the valence-band top and 1.37 eV below the conduction-band bottom. It takes more than one electron at once (negative U), and there the charge +1 lies 0.28 eV higher. (0/−2) lies 3.03 eV above the valence-band top and 0.87 eV below the conduction-band bottom. It takes more than one electron at once (negative U), and there the charge −1 lies 0.41 eV higher.", "Counting from the valence-band top, the study from r²SCAN's energies, in HSE06's gap of 3.3 eV, has (+2/0) at 2.11 eV; (0/−2) at 2.54 eV. That puts (+2/0) 1.23 eV and (0/−2) 0.79 eV below HSE06's conduction-band bottom.", "At a charge of +2, its 3 nearest Bi (at first 2.15 to 2.53 Å away) move by 0.2 to 0.5 Å outwards. At a charge of 0, its 3 nearest Bi (at first 2.15 to 2.53 Å away) move by up to 0.1 Å outwards and 0.3 Å inwards. At a charge of −2, one O atom nearby moves 1.6 Å away from the site, and then has 3 Bi at 2.13 to 2.48 Å.", "At a charge of −1, DD-RSH-CAM leaves a force of 0.8 eV/Å, net of any in the perfect cell, on an atom of a localised state that misses being stable by 0.41 eV, so that state might gain up to some tenths of an eV by relaxing.", "The remaining notes are on the crystal's structure and ground state.", "The crystal lies 10 meV per atom above another structure of this formula, a measured one (COD 1526458) in space group P2_1/c too but with its atoms arranged differently.", "The ground state's band edges weren't searched for again with spin–orbit coupling, so its gap with that may be too wide.", "Without spin–orbit coupling, a wide gap in r²SCAN of an oxide of Bi is typically within about 10% of the measured edge of absorption."]}, "run_times": {"this_property": ["Our DFT code, r²SCAN DFPT permittivity and Born charges with their ground state (40 atoms, 24 k-points, further k-points of its own for the field's response): 85 s on 16 vCPUs (AMD EPYC).", "Our DFT code, RPA@r²SCAN dielectric matrix at one q-point with its ground state (40 atoms, 2 k-points, 2,815 empty bands, 100 eV screening cutoff): 4.5 min on 16 vCPUs (AMD EPYC).", "Our DFT code, DD-RSH-CAM single point (40 atoms, 18 k-points): 4.1 min on 32 vCPUs (AMD EPYC).", "Our DFT code, DD-RSH-CAM's screened stand-in single point with band energies (40 atoms, 18 k-points, bands at 3 k-points): 6.3 min on 32 vCPUs (AMD EPYC).", "Our DFT code, r²SCAN single point, 2 runs (40 atoms): 8 s (18 k-points) and 15 s (60 k-points) on 16 vCPUs (AMD EPYC).", "Our DFT code, HSE06 single point with band energies (40 atoms, 18 k-points, bands at 3 k-points): 5.5 min on 32 vCPUs (AMD EPYC).", "Our DFT code, r²SCAN single point with band energies (40 atoms, 36 k-points, bands at 4 k-points): 13 s on 16 vCPUs (AMD EPYC).", "Our DFT code, r²SCAN DFPT Γ-point phonons, permittivity and Born charges with their ground state (40 atoms, 24 k-points, further k-points of its own for the field's response): 4.1 min on 16 vCPUs (AMD EPYC).", "Our DFT code, r²SCAN DFPT Γ-point phonons with their ground state (40 atoms, 90 k-points): 15 min on 16 vCPUs (AMD EPYC).", "pydefect, finite-size charge corrections, 20 runs: 2 to 3 s each on 4 vCPUs (AMD EPYC), summing to 46 s.", "Its runs, timed or not, include those on the perfect crystal, and the semilocal search for the defect's structures."]}}